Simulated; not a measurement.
{"formula": "Fe2IrAl3", "space_group": "P4/mmm", "property": "magnetic ground state among collinear orders", "method": {"name": "r²SCAN", "program": "dft", "known_error": "On metals of V to Ni other than oxides and halides in our tests, it told rightly whether a magnet has a net moment or is an antiferromagnet in 82 of 96, made strong magnets' net moments 14% too large on average, and gave moments to 13 of 22 that have no magnetic order. Its competing phases and elements may have used any of our builds. Put on one zero, their energies agreed within 0.13 meV per atom in nine of ten, but about one magnetic run in fifty ended in another state."}, "notes": ["The moments are spins alone, and a site's is that within a sphere whose radius is about 0.4 of its atom's shortest bond.", "The values with spin–orbit coupling rest on a further run, with no atom moved and the spins started along c. All the others leave it out.", "r²SCAN puts the magnetic metals Cr, Fe and Co too low in energy beside many of their compounds, so one that has been made can seem unstable, most of all where that element is among its competing phases.", "Plain r²SCAN's moments in the antiferromagnetic metals that we tested were about right where the measured ones are large, but 1 to 2 μB too high where those are about 2 μB or less. Plain r²SCAN also gives moments, small or large, to many metals that have no magnetic order."], "caution": "Some of these results are doubtful; see the notes after them.", "structure": {"cell": {"a": 2.907, "c": 9.16}, "sites": [["Fe", "2g", 0, 0, 0.3351], ["Ir", "1a", 0, 0, 0], ["Al", "1d", 0.5, 0.5, 0.5], ["Al", "2h", 0.5, 0.5, 0.1696]], "relaxed_in": "r²SCAN", "starting_structure": "a calculated one from the Alexandria database"}, "values": {"magnetic_order": "antiferromagnetic", "kind_of_order_is_decided_in_this_method": true, "net_moment_μB_per_formula_unit": 0.0, "site_moments_μB": {"Fe": [2.26, -2.26]}, "with_spin_orbit": {"sizes_of_spin_moments_μB": {"Fe": 2.25}}, "without_it_on_the_same_k_points": {"sizes_of_spin_moments_μB": {"Fe": 2.25}}, "list_of_orders": [{"order": "the ground state's order (spins opposed in half of the Fe–Fe pairs at 2.91 Å, all at 3.02 Å and none at 6.14 Å)", "energy_meV_per_magnetic_atom": -66}, {"order": "spins opposed in half of the Fe–Fe pairs at 2.91 Å, all at 3.02 Å and all at 6.14 Å", "energy_meV_per_magnetic_atom": -62}, {"order": "spins opposed in none of the Fe–Fe pairs at 2.91 Å, all at 3.02 Å and all at 6.14 Å", "energy_meV_per_magnetic_atom": -34}, {"order": "spins opposed in half of the Fe–Fe pairs at 2.91 Å, none at 3.02 Å and all at 6.14 Å", "energy_meV_per_magnetic_atom": -9.4}, {"order": "parallel spins", "energy_meV_per_magnetic_atom": 0}, {"order": "spins opposed in all of the Fe–Fe pairs at 2.91 Å, none at 3.02 Å and all at 6.14 Å", "energy_meV_per_magnetic_atom": 6.0}]}, "ground_state": {"method": "r²SCAN", "program": "dft", "energy_above_hull_meV_per_atom": 84}, "notes_on_the_results": {"notes": ["By their coarse meshes of k-points, the list's energies can be several meV off.", "Spins are opposed in half of the Fe–Fe pairs at 2.91 Å and in all at 3.02 Å. The spins form (101) layers 0.9 to 1.9 Å apart, two up and two down.", "This is the lowest state found from 27 collinear starts. The list's distances and energies, per Fe, are from rougher runs with fewer k-points, on one structure close to the final one. With the two compared states relaxed and with the full k-points, this state lies 49 meV per Fe below parallel spins. The list leaves out further states, from +1.0 up.", "In its magnetic order, a distortion strains the crystal by up to 1.8%, which is averaged out in the structure that is given."]}}